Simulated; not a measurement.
{"formula": "Cu2SiS3", "space_group": "Cc", "property": "point defect", "of": {"defect": "N on S's site", "site": ["S", "4a", 0.387, 0.0758, 0.1442]}, "method": {"name": "HSE06 supercell at one k-point, with the atoms held where r²SCAN left them after a search in PBEsol, and corrected for its size", "program": "VASP 6.6.1, with our DFT code for the band gap and the permittivities, and pydefect 0.10.1 for the correction", "known_error": "Only two deep acceptors' levels were checked, which were 0.06 and 0.13 eV deeper than measured."}, "notes": ["Only the nearest neighbours are listed, so longer bonds may be left out.", "The remaining notes are on the crystal's structure and ground state.", "r²SCAN puts Cu's and Ag's filled d levels too high, so such a compound's gap is typically 0.6 to 1.1 eV too narrow, and can close."], "caution": "Some of these results are doubtful; see the notes after them.", "structure": {"cell": {"a": 6.308, "b": 11.103, "c": 6.288, "beta": 108.32}, "sites": [["Cu", "4a", 0, 0.0875, 0], ["Cu", "4a", 0, 0.2549, 0.4969], ["Si", "4a", 0.0215, 0.4152, 0.0197], ["S", "4a", 0.3716, 0.4158, 0.1168], ["S", "4a", 0.3821, 0.2387, 0.6171], ["S", "4a", 0.387, 0.0758, 0.1442]], "relaxed_in": "r²SCAN", "starting_structure": "a calculated one from the Materials Project"}, "values": {"host_band_gap_eV": 2.46, "stable_charges": [0, -1], "transition_levels": [{"charges": "0/-1", "above_valence_band_eV": 0.13, "below_conduction_band_eV": 2.33, "kind": "shallow acceptor"}]}, "ground_state": {"method": "r²SCAN", "program": "our DFT code", "energy_above_hull_meV_per_atom": 6, "magnetic_order": "none"}, "notes_on_the_results": {"notes": ["Charges from +1 to −1 were calculated, in a supercell of 48 atoms whose images lie 9.6 Å apart. There, at one mean-value k-point, away from Γ, VASP relaxed eight defect structures with PBEsol, and then, with r²SCAN, the best at each charge that the defect held. A relaxation stops, often at its first step in the second functional, once it is predicted to gain under 4 meV more in the first or 8 meV in the second, and that gain is counted. One that runs out of steps may have up to 50 meV left. The size correction (after Kumagai and Oba) uses a static permittivity of 9.0 to 10.7 by axis. Of three sites it is on the one that is lowest at a charge of −1, by 0.80 and 0.84 eV in PBEsol. Its other charges were started only there, and on another site its levels may differ.", "VASP then ran HSE06 on two of the defect's structures and on the perfect cell, with the atoms held. Those are the states that were stable in r²SCAN or might become so, and the hybrid hasn't tested any other charge. The valence-band top is the perfect cell's highest level, moved by r²SCAN's step from its k-point to the true top, and the gap of 2.5 eV is HSE06's by our DFT code.", "As the Fermi level rises through the gap, the defect's charge goes from 0 to −1. (0/−1) is shallow: no deeper state of its hole was found, and a hydrogen-like model with a calculated band mass of 0.89 free-electron masses binds it by roughly 0.13 eV. No positive state was found to be stable in the gap.", "Counting from the valence-band top, the study from r²SCAN's energies, in the same gap, has (0/−1) shallow, about 0.13 eV from the valence-band top by a hydrogen-like model.", "At a charge of −1, it has 2 Si at 1.76 Å and 2 Cu at 2.09 to 2.13 Å, where S had 2 Si at 2.22 to 2.25 Å and 2 Cu at 2.32 Å, and lies 0.3 Å off the site.", "In HSE06 some of the charge is in a band at a charge of 0, so that state is left out.", "These further numbers aren't settled. A state at a charge of 0 isn't counted, since some of the charge is in a band. If it is counted, then by HSE06's own states, at 0 and −1, (0/−1) lies 0.15 eV above the valence-band top. The energy of so spread a hole depends on the cell. At its one k-point, the perfect crystal's highest filled level lies 0.11 eV below the valence-band top, and the hole gains up to 0.16 eV by exchange with itself.", "A shallow level's depth isn't the hybrid's own, since the model takes its mass and permittivity from the study in r²SCAN. HSE06 often makes so wide a gap too narrow, by a few tenths of an eV or, in the widest, by over 2 eV, so levels may lie further from one edge or both than is given, and one just inside the true gap may be missed."]}, "run_times": {"this_property": ["Our DFT code, r²SCAN single point (12 atoms, 45 k-points): 6 s on 4 vCPUs (AMD EPYC 9R45).", "Our DFT code, HSE06 single point with band energies (12 atoms, 45 k-points, bands at 4 k-points): 86 s on 16 vCPUs (AMD EPYC).", "Our DFT code, r²SCAN single point with band energies (12 atoms, 108 k-points, bands at 4 k-points): 20 s on 4 vCPUs (AMD EPYC).", "Our DFT code, r²SCAN DFPT Γ-point phonons, permittivity and Born charges with their ground state (12 atoms, 80 k-points, further k-points of its own for the field's response): 86 s on 16 vCPUs (AMD EPYC).", "pydefect, finite-size charge corrections, 8 runs: 2 to 4 s each on 4 vCPUs (AMD EPYC), summing to 22 s.", "Its runs, timed or not, include those on the perfect crystal, and the semilocal search for the defect's structures."]}}